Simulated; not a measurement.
{"formula": "Ca2ZrTiO6", "space_group": "P2_1/c", "property": "electric field gradients and quadrupole couplings", "method": {"name": "r²SCAN", "program": "dft", "known_error": "In our tests on 74 crystals, 83 quadrupole couplings of various elements lay typically 10% from the measured ones, and within 25% four times in five, though small ones can be far off."}, "notes": ["The gradients are for atoms at rest. Vzz is the tensor's principal value of largest size. A coupling is the size of eQVzz/h, for the isotope's tabulated quadrupole moment Q (Stone, IAEA, INDC(NDS)-0833, 2021). A site's number counts its element's sites in the structure's order.", "The remaining notes are on the crystal's structure and ground state.", "In a wide-gap oxide of Ti, V, Nb, Ta, Mo or W, the gap in r²SCAN is typically 0 to 15% below the measured edge of absorption, by our tests."], "caution": "Some of these results are doubtful; see the notes after them.", "structure": {"cell": {"a": 5.47, "b": 5.62, "c": 9.523, "beta": 124.81}, "sites": [["Ca", "4e", 0.2623, 0.0491, 0.7501], ["Zr", "2a", 0, 0, 0], ["Ti", "2d", 0.5, 0, 0.5], ["O", "4e", 0.1645, 0.0303, 0.2582], ["O", "4e", 0.2601, 0.6975, 0.0487], ["O", "4e", 0.3556, 0.2119, 0.0503]], "relaxed_in": "r²SCAN", "starting_structure": "a calculated one from the Alexandria database"}, "values": {"sites": {"Ca": {"Vzz_1e21_V_per_m2": -2.28, "asymmetry": 0.11, "isotope": "43Ca", "quadrupole_coupling_size_MHz": 2.25, "highest_NQR_line_MHz": 0.481}, "Zr": {"Vzz_1e21_V_per_m2": 1.7, "asymmetry": 0.94, "isotope": "91Zr", "quadrupole_coupling_size_MHz": 7.23, "highest_NQR_line_MHz": 1.93}, "Ti": {"Vzz_1e21_V_per_m2": 0.72, "asymmetry": 0.95, "Vzz_axis": "at 64° to its shortest bond (to O)", "isotope": "49Ti", "quadrupole_coupling_size_MHz": 4.31, "highest_NQR_line_MHz": 0.833}, "O1": {"Vzz_1e21_V_per_m2": 1.0, "asymmetry": 0.99, "isotope": "17O", "quadrupole_coupling_size_MHz": 0.622, "highest_NQR_line_MHz": 0.165}, "O2": {"Vzz_1e21_V_per_m2": -1.33, "asymmetry": 0.24, "isotope": "17O", "quadrupole_coupling_size_MHz": 0.821, "highest_NQR_line_MHz": 0.243}, "O3": {"Vzz_1e21_V_per_m2": -1.55, "asymmetry": 0.1, "isotope": "17O", "quadrupole_coupling_size_MHz": 0.957, "highest_NQR_line_MHz": 0.287}}}, "ground_state": {"method": "r²SCAN", "program": "dft", "energy_above_hull_meV_per_atom": 13, "magnetic_order": "none"}, "notes_on_the_results": {"notes": ["Where the asymmetry is near 1, Vzz's sign and axis say little."]}, "run_times": {"this_property": ["r²SCAN single point with electric field gradients (20 atoms, 160 k-points): 10 s on 16 vCPUs (AMD EPYC)."]}}